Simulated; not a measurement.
{"formula": "YbBi2S4", "space_group": "Pnma", "property": "spin–orbit splittings at the band edges", "method": {"name": "r²SCAN with spin–orbit coupling", "program": "dft", "known_error": "In our tests on 11 semiconductors with no atom heavier than tellurium, r²SCAN's split-off energies were typically 5% under the measured ones (in Carrier and Wei, arXiv:cond-mat/0403409), while its gaps are usually too narrow, and its spin splittings have had only one test against measurement (Sakano et al., arXiv:1205.3005)."}, "notes": ["The bands, and so the gap, were made self-consistent with spin–orbit coupling, with no atom moved.", "The remaining notes are on the crystal's structure and ground state.", "r²SCAN binds trivalent Yb too weakly, by about 0.6 eV for each Yb atom beyond its usual error, and divalent YbCl₂ by 0.4, in our tests against measurement.", "r²SCAN puts ytterbium's filled 4f states too high, so the real gap may be much wider than r²SCAN's.", "With spin–orbit coupling a gap in r²SCAN is usually too narrow, so it needn't be nearer the real one than the gap without."], "values": {"r²SCAN_gap_without_the_coupling_eV": 0.16, "r²SCAN_gap_with_the_coupling_eV": 0.0}, "structure": {"cell": {"a": 11.772, "b": 3.96, "c": 14.359}, "sites": [["Yb", "4c", 0.2355, 0.25, 0.1477], ["Bi", "4c", 0.3866, 0.25, 0.4057], ["Bi", "4c", 0.437, 0.25, 0.8914], ["S", "4c", 0.1826, 0.25, 0.5166], ["S", "4c", 0.2504, 0.25, 0.7919], ["S", "4c", 0.4411, 0.25, 0.5922], ["S", "4c", 0.4694, 0.25, 0.2068]], "relaxed_in": "r²SCAN", "starting_structure": "a calculated one from the Materials Project"}, "ground_state": {"method": "r²SCAN", "program": "dft", "energy_above_hull_meV_per_atom": 58, "magnetic_order": "none"}, "notes_on_the_results": {"notes": ["With the coupling any gap is under 0.05 eV in this functional, so there are no band edges to tell of.", "The remaining notes are on the crystal's structure and ground state.", "Spin–orbit coupling takes the ground state's density of states at the Fermi level from 0.00 to 2.72 per eV per atom."]}, "run_times": {"this_property": ["r²SCAN+SOC single point with band energies (28 atoms, 24 k-points, with a search for the band edges over many further k-points): 83 s on 16 vCPUs (Intel Xeon)."]}}